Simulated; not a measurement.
{"material": "amorphous Ti₆₀Zr₂₈Mg₁₂ oxide", "nominal_atomic_percent": {"Mg": 4.17, "O": 65.28, "Ti": 20.83, "Zr": 9.72}, "how_its_cells_were_made": "The learned potential PET-MAD-S 1.6 cooled 6 melts of about 101 atoms (starting temperature 3300 to 4000 K) at 73 to 89 K/ps, with its pressure corrected to DFT's, to 45% of their starting temperature, and then to 300 K in a few ps. VASP, in r²SCAN+rVV10 without spin, then relaxed each glass's atoms and volume at 0 K. Springs kept the hot anions from pairing. So fast a quench leaves more disorder than a real glass has, and the composition may really crystallise or unmix.", "cell": "Number 3 of 6. One cell's values scatter about the glass's.", "atoms_in_the_cell": {"Mg": 4, "O": 66, "Ti": 21, "Zr": 10}, "structure": {"method": "A learned potential's quench, last relaxed in r²SCAN+rVV10 by our DFT code.", "cubic_cell_side_angstrom": 10.59, "positions_angstrom": {"Mg": [[0.38, 2.53, 7.82], [5.05, 4.44, 5.82], [0.84, 9.87, 8.48], [6.83, 5.03, 0.12]], "O": [[0.94, 8.24, 9.64], [9.18, 8.96, 7.57], [0.87, 5.36, 3.49], [3.87, 0.25, 5.99], [5.15, 4.21, 0.96], [4.06, 8.31, 6.27], [6.22, 8.52, 7.79], [10.16, 0.74, 8.1], [9.12, 7.14, 9.63], [4.61, 2.27, 2.45], [9.13, 9.12, 4.83], [7.17, 10.56, 6.52], [4.2, 8.55, 9.85], [8.51, 3.5, 3.42], [2.95, 6.26, 1.77], [2.6, 5.28, 10.12], [0.14, 3.48, 4.96], [9.38, 0.67, 3.18], [7.85, 5.91, 1.61], [4.3, 1.96, 10.14], [7.09, 4.21, 5.69], [3.05, 0.25, 3.67], [8.92, 1.14, 0.49], [7.87, 1.94, 8.61], [8.5, 4.55, 9.56], [2.87, 6.9, 8.33], [0.95, 9.44, 3.56], [1.05, 0.9, 1.45], [4.35, 4.89, 7.75], [3.32, 0.06, 0.83], [8.61, 1.63, 5.49], [1.69, 1.76, 6.45], [1.9, 4.77, 6.35], [5.66, 6.35, 6.08], [7.11, 6.98, 4.08], [9.63, 9.4, 1.02], [2.44, 0.38, 8.94], [5.0, 0.3, 8.19], [7.88, 9.92, 9.43], [10.44, 6.62, 6.92], [2.75, 3.03, 3.73], [5.9, 9.31, 4.77], [9.93, 7.48, 2.62], [5.9, 1.46, 4.58], [7.21, 8.36, 0.43], [7.7, 9.35, 2.67], [9.2, 5.58, 4.8], [6.24, 6.55, 9.42], [0.18, 2.71, 9.83], [8.0, 6.46, 7.35], [5.38, 7.49, 2.28], [7.33, 3.06, 0.61], [1.08, 9.42, 6.59], [3.98, 2.81, 5.9], [7.12, 1.2, 2.3], [4.42, 5.29, 4.01], [9.9, 3.69, 1.34], [2.38, 3.05, 8.61], [1.7, 8.5, 1.33], [5.98, 0.28, 0.34], [2.1, 3.48, 1.05], [3.22, 8.14, 3.76], [0.32, 6.07, 0.9], [0.55, 5.1, 8.9], [9.56, 3.94, 7.13], [1.09, 7.35, 5.01]], "Ti": [[4.5, 10.39, 9.94], [4.18, 1.66, 4.26], [0.45, 5.63, 5.44], [7.73, 10.23, 0.82], [5.48, 9.77, 6.56], [7.51, 7.96, 9.14], [9.41, 5.44, 8.23], [9.74, 9.35, 3.06], [1.88, 3.16, 5.32], [2.59, 5.0, 8.29], [8.45, 0.26, 7.93], [5.63, 2.26, 0.96], [10.18, 8.39, 6.24], [8.75, 2.09, 2.18], [8.75, 2.69, 9.94], [8.81, 3.34, 5.37], [7.11, 7.54, 2.2], [0.76, 4.4, 0.09], [2.09, 10.27, 2.12], [7.51, 6.0, 5.66], [10.27, 7.82, 0.33]], "Zr": [[2.2, 1.76, 10.55], [5.01, 7.31, 4.32], [2.67, 7.32, 10.44], [4.86, 6.95, 7.92], [3.52, 1.64, 7.59], [7.44, 0.18, 4.39], [1.54, 7.21, 2.96], [3.67, 4.41, 2.3], [2.57, 9.4, 5.22], [9.49, 5.22, 2.62]]}}, "density": {"method": "The volume that VASP's r²SCAN+rVV10 gave after the learned potential's quench.", "known_error": "It was 4% from the measured density (root mean square) in 45 oxide glasses and dense films.", "g_per_cm3": 4.29}, "thermal_conductivity": {"method": "Calculated by the harmonic theory of Allen and Feldman, in r²SCAN+rVV10 without spin, by our plane-wave PAW DFT code. That relaxed the cell's atoms again at its volume, to 0.003 eV/Å, and found its force constants by perturbation theory, at 500 eV and Γ. They were interpolated to 4×4×4 wavevectors, with the long-ranged forces of the Born charges. A mode's diffusivity sums its couplings to the others by the heat flux, and we gave that sum's delta function a Gaussian's standard deviation of 1.2 meV, which is four spacings of the lower half of the modes. The modes have Bose–Einstein statistics, and the structure is frozen at every temperature. Anharmonicity, the long free paths of sound waves, any electrons' heat and a film's interfaces are left out.", "known_error": "It usually reads low, and it failed its check on films. For about 55 bulk oxide glasses at room temperature, it gave a median 0.8 of the measured value, and 0.65 to 1.1 for eight in ten. About a quarter of those were measured as diffusivities, which we multiplied by our own heat capacities. For 19 oxide and nitride films the median was 0.8 too, but that range was 0.5 to 1.6, and it predicted the changes between one laboratory's films no better than assuming none. In–Zn and In–Ga–Zn oxides read 0.45 to 0.75, and no oxide of Hf or Zr could be checked. Other temperatures are nearly unchecked, and the cold values can be much lower still, as Si₃N₄'s was at 100 K.", "at_300_k_w_per_m_k": 1.12, "along_x_y_and_z_at_300_k_w_per_m_k": [1.06, 1.16, 1.13], "by_temperature_w_per_m_k": {"100 K": 0.488, "150 K": 0.729, "200 K": 0.904, "250 K": 1.03, "300 K": 1.12, "400 K": 1.23, "500 K": 1.29, "600 K": 1.32}}, "dielectric_response": {"method": "Perturbation theory in r²SCAN+rVV10 by our DFT code, on a shifted 2×2×2 mesh, with the ions' part from the harmonic modes at Γ. One soft mode can dominate that part in a cell.", "known_error": "These weren't themselves checked against measurements. In 356 oxide cells both constants were a median 2% above those of a method in VASP, whose static constant erred by about 25% against measured oxides. That one was 1.6 to 1.8 times too high for five of nine films with much La or Zr, and only 0.4 to 0.6 of the four highest measured constants, those of Nb₂O₅, SrTa₂O₆, LaLuO₃ and a bismuth borate.", "electronic_dielectric_constant": 4.98, "static_dielectric_constant": 23.8, "mean_born_charges_e": {"Mg": 2.27, "O": -2.54, "Ti": 5.07, "Zr": 5.22}}, "run_times": ["r²SCAN+rVV10 relaxation, perturbation theory with a field and Allen–Feldman sums in our DFT code (101 atoms): 599 s on 16 vCPUs (AMD EPYC)."]}